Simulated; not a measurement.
{"property": "core-level binding energies and their shifts (XPS)", "surface": "bare Ir(111)", "species": "What this step leaves on the surface.", "step": "Dissociative adsorption, on bare Ir(111): RuO₄ dissociates at its bond to O", "equation": "RuO₄ → RuO₃* + O*", "notation": "A star marks what is bound to the surface.", "molecules": ["RuO₄, ruthenium tetroxide"], "structure_from": "r²SCAN+rVV10 in our DFT code relaxed it, after a search with a learned potential. In that functional the step's energy is -4.02 eV, where a negative one is downhill. That doesn't show that the step occurs, and the product may have lower forms.", "series": ["Core levels after a step on several surfaces: RuO₄ dissociates at its bond to O, changing the surface"], "slab": "The slab was cut from the bulk crystal, with 4 atomic layers. The lowest 2 are held at the bulk's places. Here its cell has 64 Ir, Ru and 4 O in all, on 1.02 nm², which makes 0.98 of the added species per nm².", "definition": "A binding energy is the energy that takes one electron out of that atom's core shell, with the other electrons relaxed and the nuclei held, as in the main line of an X-ray photoelectron spectrum (XPS). It counts from the Fermi level. For a shift from a gas, the clean face's work function is added. A shift is this line less the other, so that a positive one is a higher binding energy. Its initial-state part is the change in the depth of the shell's Kohn–Sham level without a hole, and its final-state part is the rest, which is negative where the hole is better screened. Satellites, multiplets and vibrations are left out.", "method": "Plane-wave PAW DFT in VASP 6.6.1, in r²SCAN, RPBE and PBEsol, all on that one structure, with a cutoff of 450 eV, real-space projectors, Gaussian smearing of 0.15 eV, a shifted 3×3 mesh, and the Coulomb kernel cut off across the vacuum. The PAW files are Ir, Ru and O. Each energy is the difference of two self-consistent total energies, with and without the hole (ΔSCF). The hole is spherical and has no spin, and the rest of the core is frozen. The runs have no spin. The electron goes to the Fermi level. Our own classical correction, for a charge and its mirror image with the calculated dipole, takes out the repulsion of the hole's periodic images. Charges are Bader's, from critic2, and count the hole's own. They're only a rough guide to a shift, since a hole makes its atom's basin swell, and the border between two atoms of one element moves easily. So a species' gain of Bader electrons overstates what the hole draws from the slab, most of all where its atom is bonded to the surface. A bond here is a distance within about 0.4 Å of the sum of two covalent radii.", "scale": "The calculation gives only differences, so each functional is made to match one measured line of each element, which no shift depends on: Ru 3d5/2 at 280 eV from the Fermi level in ruthenium (as given by the X-Ray Data Booklet); O 1s at 539.9 eV in H2O gas (as given by Ozaki et al., 2016); Ir 4f7/2 at 60.8 eV from the Fermi level in iridium (as given by the X-Ray Data Booklet).", "known_errors": "Our lab check was on faces of metals, clean and with atoms or small molecules. r²SCAN missed 19 measured shifts of the substrate's own top atoms by 0.07 eV on average, or 20% of their mean size (RPBE by 0.06 eV and PBEsol by 0.06 eV), and by 0.1 at most, and had the right sign in 15 of the 15 of 0.2 eV or more. It missed 34 binding energies by 0.20 eV on average, or 0.05% (RPBE by 0.26 eV and PBEsol by 0.27 eV), and by 0.7 at most. In a change of those from one species or surface to another it missed by 0.29 eV, or 23% of the changes' mean size. That met our own marks. It had no case like this one, with such a species on this sort of substrate, so these values' errors may be larger. A transition metal's own line in a compound is less sure: r²SCAN missed 6 measured shifts of Ti, Cr, Fe and Co between gases by 0.45 eV on average, or 18% (HSE06 by 0.30 eV). The scale of Ru is set in a metallic crystal, and carries over to other materials less well. On such scales r²SCAN's binding energies of gases were off from measurements by -0.1 to +0.1 eV for Sn, -1.2 to -0.3 eV for Ti, -1.1 to -0.3 eV for Cr, +0.3 to +0.4 eV for Fe and +0.2 to +0.9 eV for Co (at most 0.3%), and no other element was tested. A distance between such a line and another element's has that error too, and shifts between like compounds should be surer. On the molecules by which we chose the PAW files, r²SCAN's shifts differed on average from those of all-electron PySCF, whose whole core relaxes, by 0.34 eV for Ru (5%; 3 molecules; 0.07 eV in the final-state part alone) and 0.03 eV for O (2%; 8 molecules; 0.05 eV in the final-state part alone). No all-electron calculation has tested the frozen core of Ir. In tests on Al, Cu or Ru, a line moved by 0.02 eV on average and 0.07 at most with the holes twice as far apart, at the same coverage (6 holes, in PBEsol); by 0.01 eV on average and 0.02 at most with a finer k-mesh (6 holes, in PBEsol); by 0.04 eV on average and 0.14 at most with a cutoff of 600 eV and exact projectors (6 holes, in r²SCAN). At the top of a tall species the holes' distance moved one by 0.11 eV. No thicker slab of a metal was tested. No shift of a surface species from a free molecule was checked against measurements, and such a one also has the error of the face's vacuum level. The lines are for this coverage, and include the field of the species in the other cells. In three PBEsol tests outside metals, a quarter of the coverage moved a line by 0.14 to 0.37 eV, or 14 to 27% of the species' change to the vacuum level. A line also depends on its structure: bonds 0.02 Å shorter moved one molecule's Hf 4f by 0.22 eV.", "substrate": {"about": "Its own lines are of a hole in a supercell of 64 atoms of the bulk crystal, at the slab's calculated lattice. The scales' crystals have lattices of their own, so even a pure metal's line can differ a little from the one that sets its scale.", "binding_energy_eV": {"Ir 4f7/2": {"r²SCAN": 60.81, "RPBE": 60.81, "PBEsol": 60.81}}, "clean_face's_work_function_eV": {"r²SCAN": 5.56, "RPBE": 5.35, "PBEsol": 5.64}, "work_function_with_the_species_in_r²SCAN_eV": 5.92}, "lines": [{"line": "Ru 3d5/2", "atom": "Ru1", "which_is": "Ru in O3Ru, bonded to 3 O, and to Ir of the surface", "atoms_like_it_with_itself": 1, "bond_lengths_ang": {"O": [1.67, 1.81, 1.82], "surface Ir": [2.52]}, "height_over_the_clean_face's_outermost_heavy_atom_ang": 2.3, "binding_energy_eV": {"r²SCAN": 281.98, "RPBE": 281.78, "PBEsol": 281.73}, "shifts": [{"from": "free RuO4's Ru bonded to 4 O", "eV": {"r²SCAN": -8.11, "RPBE": -7.75, "PBEsol": -7.47}, "initial-state_part_in_r²SCAN_eV": -3.8, "final-state_part_in_r²SCAN_eV": -4.31}], "in_r²SCAN": {"bader_charge_without_and_with_the_hole_e": [1.48, 1.05], "species'_gain_of_bader_electrons_with_the_hole": 1.14, "correction_for_the_hole's_images_already_included_eV": 0.0}}, {"line": "O 1s", "atom": "O2", "which_is": "O, bonded to 3 Ir of the surface", "atoms_like_it_with_itself": 1, "bond_lengths_ang": {"surface Ir": [2.03, 2.04, 2.04]}, "height_over_the_clean_face's_outermost_heavy_atom_ang": 1.3, "binding_energy_eV": {"r²SCAN": 530.08, "RPBE": 530.23, "PBEsol": 530.45}, "shifts": [{"from": "free RuO4's O bonded to Ru", "eV": {"r²SCAN": -3.67, "RPBE": -3.57, "PBEsol": -3.32}, "initial-state_part_in_r²SCAN_eV": -0.16, "final-state_part_in_r²SCAN_eV": -3.51}], "in_r²SCAN": {"bader_charge_without_and_with_the_hole_e": [-0.77, -0.61], "species'_gain_of_bader_electrons_with_the_hole": 0.87, "correction_for_the_hole's_images_already_included_eV": 0.0}}, {"line": "O 1s", "atom": "O3", "which_is": "O in O3Ru, bonded to Ru, and to Ir of the surface", "atoms_like_it_with_itself": 2, "bond_lengths_ang": {"Ru": [1.82], "surface Ir": [1.99]}, "height_over_the_clean_face's_outermost_heavy_atom_ang": 2.0, "binding_energy_eV": {"r²SCAN": 529.66, "RPBE": 529.8, "PBEsol": 530.0}, "shifts": [{"from": "free RuO4's O bonded to Ru", "eV": {"r²SCAN": -4.09, "RPBE": -4.0, "PBEsol": -3.77}, "initial-state_part_in_r²SCAN_eV": -0.7, "final-state_part_in_r²SCAN_eV": -3.39}], "in_r²SCAN": {"bader_charge_without_and_with_the_hole_e": [-0.74, -0.58], "species'_gain_of_bader_electrons_with_the_hole": 0.86, "correction_for_the_hole's_images_already_included_eV": 0.0}}, {"line": "O 1s", "atom": "O4", "which_is": "O in O3Ru, bonded to Ru", "atoms_like_it_with_itself": 1, "bond_lengths_ang": {"Ru": [1.67]}, "height_over_the_clean_face's_outermost_heavy_atom_ang": 3.5, "binding_energy_eV": {"r²SCAN": 529.28, "RPBE": 529.4, "PBEsol": 529.56}, "shifts": [{"from": "free RuO4's O bonded to Ru", "eV": {"r²SCAN": -4.47, "RPBE": -4.4, "PBEsol": -4.21}, "initial-state_part_in_r²SCAN_eV": -0.94, "final-state_part_in_r²SCAN_eV": -3.53}], "in_r²SCAN": {"bader_charge_without_and_with_the_hole_e": [-0.6, -0.5], "species'_gain_of_bader_electrons_with_the_hole": 0.93, "correction_for_the_hole's_images_already_included_eV": -0.01}}, {"line": "Ir 4f7/2", "atom": "Ir5", "which_is": "surface Ir bonded to 9 Ir, and to O of the species", "atoms_like_it_with_itself": 5, "bond_lengths_ang": {"Ir": "2.65 to 2.76", "species O": [2.03]}, "height_over_the_clean_face's_outermost_heavy_atom_ang": 0.1, "binding_energy_eV": {"r²SCAN": 60.62, "RPBE": 60.63, "PBEsol": 60.64}, "shifts": [{"from": "the substrate's own line", "eV": {"r²SCAN": -0.19, "RPBE": -0.18, "PBEsol": -0.17}, "initial-state_part_in_r²SCAN_eV": -0.2, "final-state_part_in_r²SCAN_eV": 0.01}], "in_r²SCAN": {"bader_charge_without_and_with_the_hole_e": [0.19, 0.03], "range_of_the_like_atoms'_initial-state_shifts_from_this_one_eV": [-0.08, 0.19], "correction_for_the_hole's_images_already_included_eV": 0.0}}, {"line": "Ir 4f7/2", "atom": "Ir6", "which_is": "surface Ir bonded to 9 Ir, and to Ru of the species", "atoms_like_it_with_itself": 1, "bond_lengths_ang": {"Ir": "2.67 to 2.82", "species Ru": [2.52]}, "height_over_the_clean_face's_outermost_heavy_atom_ang": 0.1, "binding_energy_eV": {"r²SCAN": 60.55, "RPBE": 60.55, "PBEsol": 60.56}, "shifts": [{"from": "the substrate's own line", "eV": {"r²SCAN": -0.26, "RPBE": -0.26, "PBEsol": -0.25}, "initial-state_part_in_r²SCAN_eV": -0.32, "final-state_part_in_r²SCAN_eV": 0.06}], "in_r²SCAN": {"bader_charge_without_and_with_the_hole_e": [-0.11, -0.28], "correction_for_the_hole's_images_already_included_eV": 0.0}}], "agreement_of_the_functionals": {"shifts_whose_sign_they_agree_on": 6, "shifts_whose_sign_they_disagree_on": 0, "their_mean_span": "0.27 eV, or 8% of the shifts' mean size"}, "clean_face's_top_atoms'_binding_energies_in_r²SCAN_eV": ["Ir bonded to 9 Ir, 0.0 Å deep: 60.34", "Ir bonded to 12 Ir, 2.2 Å deep: 60.96"], "structure": {"about": "In Å, with z along the outward normal. The atoms with lines are numbered, and the rest of the species and the slab's nearest atoms follow.", "cell_ang": [[10.844, 0.0, 0.0], [-5.422, 9.391, 0.0], [0.0, 0.0, 21.0]], "atoms": ["Ru1 0.00 0.00 0.00", "O2 1.81 -3.64 -1.01", "O3 0.22 1.78 -0.29", "O4 -1.04 -0.60 1.16", "Ir5 1.80 -5.23 -2.26", "Ir6 -0.96 -0.53 -2.26", "O 1.67 -0.65 -0.29", "Ir 1.86 -0.51 -2.25", "Ir 0.44 1.90 -2.26", "Ir 0.41 -2.88 -2.29", "Ir 3.21 -2.86 -2.27", "Ir 3.12 -7.53 -2.35", "Ir 0.45 -7.54 -2.34", "Ir -2.26 -2.86 -2.34", "Ir -3.62 -0.50 -2.34", "Ir -0.89 -2.06 -4.48", "Ir 1.81 -6.74 -4.50", "Ir -2.25 0.28 -4.50", "Ir 0.46 0.28 -4.46", "Ir 4.55 -5.19 -2.34", "Ir -0.95 -5.23 -2.34", "Ir 0.45 -4.40 -4.53", "Ir 3.16 -4.41 -4.53", "Ir 4.54 -0.51 -2.34", "Ir -3.61 -5.17 -2.34", "Ir -2.23 -7.54 -2.34"]}, "run_times": ["the ground state of a slab in VASP, in PBEsol and then RPBE and then r²SCAN (69 atoms): 1,703 s on 16 vCPUs (AMD EPYC).", "a core hole of a slab in VASP, in PBEsol and then RPBE and then r²SCAN, 6 runs (69 atoms): 1,666 to 3,755 s each on 16 vCPUs (AMD EPYC, Intel Xeon)."]}